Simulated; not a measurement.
{"formula": "SrZrTeO6", "space_group": "P312", "property": "second-order optical susceptibility", "method": {"name": "r²SCAN perturbation theory to third order, for the electrons at low frequency with the ions held", "program": "The DFT code, with our own scripts for the figures over directions", "known_error": "In our tests on 17 crystals with gaps over 1.5 eV in r²SCAN, a main entry was typically 15% from the one measured with infrared light and at worst 3 times it, in NaNO₂, and small entries were far rougher."}, "notes": ["The response has local fields but no excitons, and keeps r²SCAN's own gap, which is about 3.5 eV on its k-mesh, though a mesh can miss the band edges.", "d is half of χ⁽²⁾, in Voigt's notation with x along a and z along c. Symmetry, and Kleinman's at low frequency, gives the entries that aren't listed, and all change sign in the inverted crystal.", "A powder's d is Kurtz and Perry's root mean square over orientations, which ignores phase matching. The largest d is a size, without its sign.", "Miller's ratio is the powder's d over the cube of the mean linear susceptibility.", "A direction in square brackets is a lattice vector's.", "The values leave out spin–orbit coupling.", "The remaining notes are on the crystal's structure and ground state.", "The gap in r²SCAN is typically 20 to 30% too narrow, by our tests."], "values": {"powder_d_pm_per_V": 1.0, "largest_d_with_pump_and_harmonic_polarised_alike_pm_per_V": 1.45, "light_polarised_for_that_d": "along [1 −1 0]", "d_pm_per_V": {"d22": 1.45}, "refractive_indices_for_light_polarised": {"across c": 1.923, "along c": 1.688}, "miller_ratio_pm_per_V": 0.071}, "structure": {"cell": {"a": 5.414, "c": 5.272}, "sites": [["Sr", "1a", 0, 0, 0], ["Zr", "1d", "1/3", "2/3", 0.5], ["Te", "1f", "2/3", "1/3", 0.5], ["O", "6l", 0.3885, 0.0238, 0.7062]], "relaxed_in": "r²SCAN", "starting_structure": "a calculated one, made by putting other elements into a structure from the Materials Project or the Crystallography Open Database and relaxing it with the learned potential PET-OMat"}, "ground_state": {"method": "r²SCAN", "program": "dft", "energy_above_hull_meV_per_atom": 25, "magnetic_order": "none"}, "run_times": {"this_property": ["r²SCAN DFPT Raman tensors and χ⁽²⁾ with their ground state (9 atoms, 3×3×3 k-mesh, 4×4×4 k-mesh for the density and further k-points of its own for the field's response): 43 s on 16 vCPUs (Intel Xeon)."]}}